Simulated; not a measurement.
{"formula": "Zn3SeS2", "space_group": "Cc", "property": "quasiparticle band gap", "method": {"name": "G₀W₀ from r²SCAN, without phonons or spin–orbit coupling, but for the values that name the coupling", "program": "dft", "known_error": "In our tests on 44 semiconductors without heavy atoms, none an oxide, G₀W₀ from r²SCAN missed the measured band gap by 0.15 eV on average, and was more often too wide."}, "notes": ["For the gap with spin–orbit coupling, each band edge is moved as the coupling moves it in r²SCAN.", "Excitons absorb light below this gap: by some tens of meV in a covalent semiconductor, by up to several tenths of an eV in an oxide, and by 1 to 4 eV where molecular ions or separate groups, such as NO₂⁻ or VO₄³⁻, hold them.", "The DFT code gives the quasiparticle levels, and our own scripts extrapolate them in plane waves and k-points and interpolate them onto a denser mesh of k-points."], "structure": {"cell": {"a": 6.712, "b": 11.63, "c": 6.71, "beta": 109.46}, "sites": [["Zn", "4a", 0, 0.0828, 0], ["Zn", "4a", 0.0152, 0.2437, 0.5009], ["Zn", "4a", 0.0183, 0.4102, 0.0132], ["Se", "4a", 0.386, 0.0848, 0.1288], ["S", "4a", 0.3857, 0.2524, 0.6301], ["S", "4a", 0.3865, 0.417, 0.1297]], "relaxed_in": "r²SCAN", "starting_structure": "a calculated one from the Alexandria database"}, "values": {"band_gap_eV": 3.31, "gap_type": "direct", "valence_top_at": "Γ", "conduction_bottom_at": "Γ", "least_direct_gap_eV": 3.31, "numerical_error_eV": 0.07, "quasiparticle_weight_at_valence_top": 0.78, "quasiparticle_weight_at_conduction_bottom": 0.81, "gap_between_the_same_states_in_r²SCAN_eV": 2.37, "gap_between_the_same_states_with_bare_exchange_eV": 9.4, "band_gap_with_spin_orbit_eV": 3.26, "least_direct_gap_with_spin_orbit_eV": 3.26}, "ground_state": {"method": "r²SCAN", "program": "dft", "energy_above_hull_meV_per_atom": 6, "band_gap_eV": 2.37, "magnetic_order": "none"}, "notes_on_the_results": {"notes": ["On 27 k-points, with the screening and the empty bands cut off at 100 eV, G₀W₀'s gap is an unconverged 3.26 eV. Extrapolating the mesh, from 12 and 27 points, changes that by +0.04 eV. Extrapolating the basis, by runs with harder PAW files and cutoffs of up to 260 eV on a coarser mesh, and by a remainder that is fitted to higher cutoffs in small cells, changes it by +0.01 eV. The numerical error is about ±0.07 eV, mostly from the basis."]}, "run_times": {"this_property": ["G₀W₀@r²SCAN quasiparticle energies with their ground state, 4 runs (12 atoms): from 9 s (4 k-points, 625 bands, 100 eV screening cutoff) to 28 s (4 k-points, 1,276 bands, 165 eV screening cutoff) on 4 vCPUs (AMD EPYC), summing to 80 s.", "G₀W₀@r²SCAN quasiparticle energies with their ground state, 2 runs (12 atoms): 28 s (3×3×3 k-mesh, 625 bands, 100 eV screening cutoff) and 54 s (4 k-points, 2,439 bands, 260 eV screening cutoff) on 16 vCPUs.", "r²SCAN single point with band energies (12 atoms, 36 k-points, bands at 11 k-points): 21 s on 4 vCPUs (Intel Xeon Platinum 8259CL).", "r²SCAN+SOC single point with band energies (12 atoms, 36 k-points, with a search for the band edges over many further k-points): 26 s on 16 vCPUs (AMD EPYC).", "Together these used 36 vCPU-minutes."]}}